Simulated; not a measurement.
{"formula": "Tl2MnI2Br4", "space_group": "C2/m", "property": "plasma frequency and Fermi velocity", "method": {"name": "r²SCAN+U+rVV10 (U = 1.7 eV on Mn)", "program": "The DFT code and BoltzTraP2 26.3.1", "known_error": "In our tests on 28 metals, its plasma frequencies missed the measured ones by 13% in the median and were mostly too high, most of all in the magnets Fe and FeSn, at 1.7 and 2.6 times the measured."}, "notes": ["BoltzTraP2 interpolated the bands from 520 irreducible k-points. The sums over the Fermi surface are at 300 K, without spin–orbit coupling. The plasma frequency is Drude's, unscreened. All electrons are taken to have one mean free path λ, which isn't calculated. Correlations that make electrons heavier are left out.", "These figures depend on the U, and this method can leave a real Mott insulator metallic.", "These are the figures of the magnetic order that is given, and can change much with that order.", "The remaining notes are on the crystal's structure and ground state.", "A non-collinear magnetic order, of which none was calculated, may be lower.", "r²SCAN+U+rVV10 can choose the wrong magnetic order, or give one to a crystal that really has none."], "caution": "Some of these results are doubtful; see the notes after them.", "structure": {"cell": {"a": 11.62, "b": 7.308, "c": 8.815, "beta": 129.81}, "sites": [["Tl", "4i", 0.2543, 0, 0.7299], ["Mn", "2a", 0, 0, 0], ["I", "4i", 0.3163, 0, 0.3642], ["Br", "8j", 0.0431, 0.2378, 0.8451]], "relaxed_in": "r²SCAN+U+rVV10 (U = 1.7 eV on Mn)", "starting_structure": "a calculated one from the Alexandria database"}, "values": {"plasma_frequency_eV": 0.27, "rms_fermi_velocity_1e5_m_per_s": 1.97, "resistivity_times_mean_free_path_1e-16_ohm_m2": null, "lowest_plasma_frequency_eV": 0.11, "highest_plasma_frequency_eV": 0.43, "resistivity_times_mean_free_path_along_best_axis_1e-16_ohm_m2": 651, "resistivity_times_mean_free_path_along_worst_axis_1e-16_ohm_m2": null, "spin_polarisation_of_current_percent": 39}, "ground_state": {"method": "r²SCAN+U+rVV10", "program": "dft", "energy_above_hull_meV_per_atom": 128, "magnetic_order": "ferromagnetic", "kind_of_order_is_decided_in_this_method": false}, "notes_on_the_results": {"notes": ["The plasma frequency is 0.43 eV at 3° from the normal to the bc plane, 0.15 at 3° from c and 0.11 along b, with a root mean square of 0.27.", "The resistivity times λ is 651 × 10⁻¹⁶ Ω m² at 2° from the normal to the bc plane, 3500 at 2° from c and 6100 along b, with a harmonic mean of 1500. A product of over 999 isn't given as a value, since it is only rough, and the k-mesh's noise can make it far too low.", "The mean plasma frequency is 0.23 eV for the majority spin and 0.15 eV for the minority spin, which add in squares. In these sums the two spins have 0.01 and 0.01 states per eV and atom, with root-mean-square velocities of 2.41 and 1.49 × 10⁵ m/s. With one relaxation time, the current's spin polarisation is 39%, in favour of the majority spin.", "A plasma frequency under 0.2 eV may be mostly the k-mesh's noise.", "In this method it has few carriers, whose number rests on a slight overlap of the bands, so these figures are only rough.", "The remaining notes are on the crystal's structure and ground state.", "The crystal's relaxation moved far from the starting structure.", "The crystal's relaxation began in space group I4/mmm with 9 atoms in the primitive cell, and didn't keep that symmetry.", "The magnetic order is undecided, since the lowest states are too close to rank with confidence.", "The gap depends on the order: in r²SCAN+U+rVV10 and on the same k-points, another state, with opposed spins and no net moment, has a gap of 0.26 eV.", "The crystal comes out as a metal with its U, which suits insulators: a U favours moments, and an order of charges or orbitals that would open a gap can be missed.", "Spin–orbit coupling takes the ground state's density of states at the Fermi level from 0.03 to 0.05 per eV per atom."]}, "run_times": {"this_property": ["r²SCAN+U+rVV10 single point with band energies, 5 runs (9 atoms, 360 k-points, spin-polarised): from 60 s (bands at 204 k-points) to 97 s (bands at 320 k-points) on 16 vCPUs (Intel Xeon), summing to 6.0 min.", "BoltzTraP2, band interpolation and Boltzmann transport, 3 runs (9 atoms): from 3 s (4 bands, 70 irreducible k-points) to 4 s (5 bands, 520 irreducible k-points) on 4 vCPUs (Intel Xeon), summing to 10 s.", "Together these used 97 vCPU-minutes."]}}